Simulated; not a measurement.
{"material": "amorphous HfSiO₄", "defect": "Ag in place of Hf", "method": "These results are calculated by density functional theory, in the hybrid HSE06 unless a key names another functional. The film is modelled by 6 periodic cells, with no surface, which were chosen from 8 for a low energy, a wide gap and few dangling bonds. First the learned potential PET-MAD-S 1.6 quenched them from the melt at about 70 K/ps, with springs to keep hot anions from pairing. r²SCAN then aged each by keeping whichever of over 100 local disturbances lowered it, and r²SCAN+rVV10 relaxed it to zero stress. Plain r²SCAN then relaxed its atoms once more. Each site is a random Hf atom of a cell. The film only relaxes about the defect, and isn't melted or annealed with it, so an impurity that was there during growth may be bonded otherwise. Our plane-wave PAW DFT code relaxed each charge at fixed volume and spin, first in r²SCAN (500 eV) from distorted starts and from the neighbouring charges' structures, and then in HSE06 (450 eV) from the best of those, at Γ. Spin–orbit coupling and zero-point motion are left out. Charged cells have Kumagai and Oba's correction, and vertical levels that of Gake et al., both in our own code, with the film's dielectric constants from perturbation theory in r²SCAN, at Γ in one to three of its cells.", "known_error": "In our tests, mostly on vacancies, H and main-group guests in oxides and nitrides, a site's thermodynamic level in HSE06 moved by 0.05 eV in VASP at the same structures (root mean square), by 0.2 in a cell four times as large, and by 0.2 with 60% more starts, which moved a mean of six sites by 0.1. Most hardly moved, and a few by 1 eV or more. Those starts moved HSE06's vertical levels by 0.4 eV, and formation energies in both HSE06 and r²SCAN by 0.2, apart from two sites in Si₃N₄. Where we compared them, HSE06's gaps of such cells lay from about 1.5 eV under measured ones (SiO₂ and AlN) to about 1 over (Nb₂O₅), so whether a level near an edge is in a real film's gap isn't settled.", "check_against_measurements": "In HSE06, eleven vertical levels in amorphous oxides were 0.9 eV from measured absorption, photoemission and detrapping energies (root mean square), which misses our bar of 0.6, though an absorption also has the attraction that these leave out. The error in a change was 1.2 eV, against 2.1 for predicting none. HSE06's thermodynamic levels in two silicate glasses failed against redox potentials in melts: under 80% of pairs were in order, and changes were worse than predicting none. A melt compensates each charge and these cells don't, and the errors follow the defect's charge, by about 1 eV for each unit.", "definitions": "A level is the Fermi level at which two relaxed charges are equal in energy, whatever barrier lies between them. A vertical level keeps the atoms of its first charge, and has no attraction between electron and hole. Each method's edges are its own highest filled and lowest empty levels of the same cell with nothing added. They can be tail states, and they and the film's own traps can lie on the miscoordinated atoms that a fast quench leaves. U is the level at which a charge gains an electron less that at which it loses one. It is given only at sites where every carrier is on or beside the defect, and the spin on the Ag changes in both steps with no bond between anions made or broken, so its mean needn't be the difference of the mean levels. A carrier counts as spread if under about half of it lies in a sphere of 15 atoms' volume. So small a cell can't hold a shallow, hydrogen-like state. A state with no unpaired electron is spin-restricted. Each method has its own state of each charge, which is the lowest that it found, except that one with a spread carrier has to be 0.7 eV lower to count, and one with a carrier trapped elsewhere 0.5 eV. Charges that weren't tried can be lower, as the film itself can trap further carriers. A bond is any contact within 0.45 Å of the covalent radii's sum that no third atom bridges at over 80°. Formation energies have the Fermi level at the method's own valence edge, and exchange atoms with fcc Ag and hcp Hf. They leave out what the glass itself gained, where undoing the defect shows a gain. If the Ag held all the change, its formal valence would be the charge plus 4. An atom's spin or share is that in its Voronoi cell.", "charges_tried": ["0", "−1", "−2", "−3"], "site": "4 of 6", "place_angstrom": [4.65, 9.94, 5.41], "bonds_of_the_Hf_that_was_there_in_r2scan": "O at 2.06, O at 2.12, O at 2.14, O at 2.15, O at 2.16, O at 2.16, O at 2.19 Å", "the_host_cells_atoms_by_number_of_bonds_in_r2scan": {"Hf": {"5": 4, "6": 9, "7": 5}, "O": {"2": 37, "3": 33, "4": 2}, "Si": {"4": 18}}, "structure_before_relaxing_made_from_the_r2scan_host": {"lattice_angstrom": [[11.671, 0.136, -0.065], [0.136, 11.793, 0.113], [-0.066, 0.114, 11.023]], "positions_angstrom": {"Hf1": [11.41, 11.2, 8.56], "Hf2": [6.62, 8.73, 2.95], "Hf3": [5.67, 0.86, 3.98], "Hf4": [9.27, 8.8, 1.05], "Hf5": [10.23, 3.2, 1.16], "Hf6": [3.83, 8.27, 1.97], "Hf7": [5.29, 6.45, 5.55], "Hf8": [5.61, 5.52, 9.22], "Hf9": [6.31, 8.98, 8.08], "Hf10": [10.28, 2.3, 8.36], "Hf11": [6.39, 11.01, 0.47], "Hf12": [8.24, 10.66, 5.15], "Hf13": [5.71, 2.35, 0.66], "Hf14": [7.97, 11.83, 8.65], "Hf15": [9.15, 7.39, 5.7], "Hf16": [7.79, 4.68, 6.71], "Hf17": [9.25, 2.15, 4.93], "O18": [7.54, 10.64, 6.95], "O19": [0.67, 1.09, 8.43], "O20": [11.48, 3.58, 7.49], "O21": [1.17, 6.86, 9.68], "O22": [1.81, 2.32, 6.34], "O23": [0.93, 4.69, 5.54], "O24": [10.71, 7.82, 8.32], "O25": [3.38, 10.98, 4.02], "O26": [9.76, 3.53, 10.1], "O27": [8.96, 8.13, 10.3], "O28": [9.8, 1.26, 1.34], "O29": [9.29, 5.88, 3.7], "O30": [0.27, 10.84, 6.74], "O31": [4.72, 10.29, 7.57], "O32": [9.98, 5.2, 1.3], "O33": [6.14, 0.87, 2.03], "O34": [3.28, 0.73, 7.89], "O35": [2.2, 9.01, 2.75], "O36": [5.1, 0.8, 10.74], "O37": [0.75, 9.47, 9.25], "O38": [7.55, 3.04, 0.27], "O39": [1.28, 7.79, 7.23], "O40": [2.63, 3.85, 2.88], "O41": [7.49, 4.55, 8.91], "O42": [5.82, 8.44, 6.19], "O43": [0.48, 3.04, 1.47], "O44": [7.77, 3.82, 4.8], "O45": [8.24, 8.19, 7.69], "O46": [6.71, 10.28, 9.63], "O47": [8.19, 11.91, 10.83], "O48": [2.85, 3.02, 0.34], "O49": [10.01, 11.86, 4.85], "O50": [3.21, 7.4, 0.32], "O51": [4.95, 3.49, 9.88], "O52": [6.02, 0.78, 8.04], "O53": [11.15, 2.63, 5.03], "O54": [9.58, 10.19, 8.83], "O55": [1.72, 5.28, 0.78], "O56": [2.62, 9.2, 5.48], "O57": [9.0, 2.96, 6.75], "O58": [11.02, 7.04, 5.2], "O59": [4.76, 8.36, 3.94], "O60": [8.16, 2.05, 8.95], "O61": [5.77, 5.23, 7.15], "O62": [3.35, 5.34, 9.81], "O63": [4.64, 2.51, 4.15], "O64": [10.49, 0.72, 9.95], "O65": [5.55, 7.44, 8.97], "O66": [5.17, 9.63, 1.46], "O67": [9.67, 0.57, 7.51], "O68": [6.45, 5.68, 0.0], "O69": [5.45, 6.95, 2.13], "O70": [7.2, 4.95, 2.42], "O71": [1.85, 6.92, 4.72], "O72": [10.32, 10.45, 0.78], "O73": [4.59, 5.15, 4.21], "O74": [0.56, 10.4, 4.23], "O75": [7.75, 9.99, 1.79], "O76": [9.26, 3.27, 3.03], "O77": [0.17, 5.55, 3.18], "O78": [9.28, 5.81, 6.89], "O79": [6.27, 10.54, 4.17], "O80": [7.31, 6.32, 5.37], "O81": [7.77, 7.42, 1.72], "O82": [2.49, 3.04, 8.75], "O83": [10.49, 7.73, 2.14], "O84": [10.0, 9.55, 5.61], "O85": [8.04, 8.71, 4.37], "O86": [7.51, 0.94, 4.7], "O87": [4.97, 3.69, 1.9], "O88": [4.8, 0.22, 5.76], "O89": [3.67, 6.99, 6.59], "Si90": [9.37, 8.56, 8.81], "Si91": [6.72, 6.18, 1.47], "Si92": [3.33, 3.66, 9.94], "Si93": [0.61, 7.98, 8.66], "Si94": [10.43, 6.18, 2.49], "Si95": [9.82, 11.92, 0.34], "Si96": [11.12, 10.73, 5.34], "Si97": [4.7, 0.16, 7.4], "Si98": [4.22, 3.85, 3.33], "Si99": [2.11, 9.98, 4.02], "Si100": [0.49, 3.26, 6.1], "Si101": [2.05, 1.76, 7.84], "Si102": [0.53, 5.99, 4.7], "Si103": [2.3, 6.34, 10.68], "Si104": [8.12, 3.38, 9.85], "Si105": [1.89, 3.8, 1.45], "Si106": [8.33, 4.56, 3.47], "Si107": [2.34, 7.66, 6.06], "Ag108": [4.65, 9.94, 5.41]}}, "gap_in_hse06_ev": 5.93, "gap_in_r2scan_ev": 4.77, "levels": [{"charges": "0/−1", "above_valence_edge_in_hse06_ev": 1.44, "below_conduction_edge_in_hse06_ev": 4.49, "above_valence_edge_in_r2scan_ev": 0.31, "notes_on_hse06": ["Here a carrier lies mainly on the film's atoms beyond the defect's first neighbours at charge 0, in a trap that the film has anyway or that the defect made."]}, {"charges": "−1/−2", "above_valence_edge_in_hse06_ev": 2.15, "below_conduction_edge_in_hse06_ev": 3.79, "above_valence_edge_in_r2scan_ev": 1.5}, {"charges": "−2/−3", "above_valence_edge_in_hse06_ev": 2.54, "below_conduction_edge_in_hse06_ev": 3.39, "above_valence_edge_in_r2scan_ev": 1.95}], "vertical_levels": [{"from_charge": "−1", "to_charge": "−2", "above_valence_edge_in_hse06_ev": 3.91, "below_conduction_edge_in_hse06_ev": 2.02}, {"from_charge": "−2", "to_charge": "−1", "above_valence_edge_in_hse06_ev": 0.68, "below_conduction_edge_in_hse06_ev": 5.25}, {"from_charge": "−2", "to_charge": "−3", "above_valence_edge_in_hse06_ev": 4.3, "below_conduction_edge_in_hse06_ev": 1.64}, {"from_charge": "−3", "to_charge": "−2", "above_valence_edge_in_hse06_ev": 1.47, "below_conduction_edge_in_hse06_ev": 4.47}], "u_by_charge_in_hse06_ev": {"−2": 0.4}, "states_in_hse06": [{"charge": "0", "unpaired_electrons": 1, "carriers": "some trapped elsewhere in the film", "lowest_of_the_charges_tried_at_fermi_levels": "below 1.44 eV", "formation_energy_in_r2scan_ev": 12.67, "bonds_of_the_added_Ag": "O at 1.94, O at 1.98, O at 2.05, O at 2.08, O at 2.47, O at 2.53 Å", "atoms_with_most_spin": [{"atom": "O36", "spin": 0.68, "from_the_added_atom_angstrom": 6.1, "bonds": "Hf at 2.08, Hf at 2.10 Å"}, {"atom": "O33", "spin": 0.33, "from_the_added_atom_angstrom": 4.8, "bonds": "Hf at 2.13, Hf at 2.13, Hf at 2.22 Å"}], "other_minima": [{"uncorrected_energy_over_this_in_hse06_ev": 0.63, "unpaired_electrons": 1, "carriers": "on or beside the defect"}, {"uncorrected_energy_over_this_in_hse06_ev": 0.71, "unpaired_electrons": 3}, {"uncorrected_energy_over_this_in_hse06_ev": 0.74, "unpaired_electrons": 3, "carriers": "on or beside the defect"}, {"uncorrected_energy_over_this_in_hse06_ev": 0.79, "unpaired_electrons": 1, "carriers": "on or beside the defect"}, {"uncorrected_energy_over_this_in_hse06_ev": 1.07, "unpaired_electrons": 1, "carriers": "on or beside the defect"}], "unpaired_electrons_tried_in_either_method": [1, 3], "starts": {"HSE06": 8, "r²SCAN": 22}, "largest_force_ev_per_angstrom": 0.039, "relaxed_positions_of_atoms_that_moved_over_0.15_angstrom": {"Hf13": [5.59, 2.58, 0.93], "O25": [3.49, 11.03, 4.33], "O31": [4.84, 10.46, 7.29], "O33": [6.17, 0.73, 1.8], "O35": [2.3, 9.3, 2.74], "O36": [4.97, 0.92, 11.02], "O39": [1.3, 7.53, 7.24], "O56": [2.22, 9.18, 5.47], "O63": [4.95, 2.51, 3.11], "O73": [4.62, 4.99, 4.27], "O74": [0.62, 10.71, 4.16], "O75": [7.76, 9.92, 1.65], "O79": [6.47, 10.63, 3.96], "O84": [10.06, 9.61, 5.45], "O87": [4.79, 4.37, 1.57], "O88": [4.9, 0.91, 5.75], "O89": [3.68, 7.11, 6.45], "Si97": [4.75, 0.34, 7.25], "Si98": [4.24, 4.02, 3.06], "Si99": [2.14, 10.12, 4.13], "Ag108": [4.64, 9.67, 5.41]}}, {"charge": "−1", "unpaired_electrons": 0, "carriers": "on or beside the defect", "lowest_of_the_charges_tried_at_fermi_levels": "above 1.44 eV and below 2.15 eV", "formation_energy_in_r2scan_ev": 12.98, "correction_included_in_hse06_ev": 0.25, "bonds_of_the_added_Ag": "O at 1.95, O at 1.98, O at 2.05, O at 2.06, O at 2.52, O at 2.53 Å", "other_minima": [{"uncorrected_energy_over_this_in_hse06_ev": 0.15, "unpaired_electrons": 0}, {"uncorrected_energy_over_this_in_hse06_ev": 0.34, "unpaired_electrons": 2, "carriers": "some trapped elsewhere in the film"}, {"uncorrected_energy_over_this_in_hse06_ev": 0.38, "unpaired_electrons": 0}, {"uncorrected_energy_over_this_in_hse06_ev": 0.48, "unpaired_electrons": 2}], "unpaired_electrons_tried_in_either_method": [0, 2], "starts": {"HSE06": 5, "r²SCAN": 21}, "largest_force_ev_per_angstrom": 0.028, "relaxed_positions_of_atoms_that_moved_over_0.15_angstrom": {"Hf13": [5.6, 2.42, 0.93], "O21": [1.07, 6.89, 9.8], "O25": [3.42, 10.93, 4.36], "O31": [4.83, 10.46, 7.28], "O33": [6.4, 0.78, 1.93], "O35": [2.26, 9.18, 2.78], "O36": [5.02, 0.96, 10.86], "O37": [0.8, 9.43, 9.08], "O39": [1.33, 7.42, 7.29], "O56": [2.16, 9.1, 5.52], "O63": [4.9, 2.47, 3.11], "O68": [6.55, 5.83, -0.02], "O71": [1.9, 6.74, 4.68], "O73": [4.66, 4.98, 4.24], "O74": [0.57, 10.61, 4.15], "O75": [7.74, 9.92, 1.65], "O79": [6.48, 10.61, 4.0], "O87": [4.83, 4.32, 1.54], "O88": [4.86, 0.88, 5.69], "Si97": [4.75, 0.34, 7.2], "Si98": [4.27, 4.0, 3.02], "Ag108": [4.62, 9.64, 5.41]}}, {"charge": "−2", "unpaired_electrons": 1, "carriers": "on or beside the defect", "lowest_of_the_charges_tried_at_fermi_levels": "above 2.15 eV and below 2.54 eV", "formation_energy_in_r2scan_ev": 14.48, "correction_included_in_hse06_ev": 0.83, "bonds_of_the_added_Ag": "O at 2.09, O at 2.18, O at 2.20, O at 2.28, O at 2.48 Å", "atoms_with_most_spin": [{"atom": "Ag108", "spin": 0.48}, {"atom": "O25", "spin": 0.18, "from_the_added_atom_angstrom": 2.2, "bonds": "Si at 1.63, Ag at 2.18, Hf at 2.65 Å"}, {"atom": "O42", "spin": 0.17, "from_the_added_atom_angstrom": 2.1, "bonds": "Hf at 2.00, Ag at 2.09, Hf at 2.14 Å"}], "other_minima": [{"uncorrected_energy_over_this_in_hse06_ev": 0.13, "unpaired_electrons": 1}], "unpaired_electrons_tried_in_either_method": [1], "starts": {"HSE06": 3, "r²SCAN": 16}, "largest_force_ev_per_angstrom": 0.015, "relaxed_positions_of_atoms_that_moved_over_0.15_angstrom": {"Hf2": [6.71, 8.85, 3.14], "Hf3": [5.54, 0.77, 4.12], "Hf6": [3.93, 8.12, 1.89], "Hf15": [9.15, 7.41, 5.86], "O25": [3.43, 11.17, 4.11], "O30": [0.36, 10.97, 6.7], "O31": [4.74, 10.36, 7.93], "O35": [2.45, 9.1, 2.8], "O46": [6.85, 10.19, 9.75], "O50": [2.96, 7.63, 0.22], "O52": [6.06, 0.76, 8.27], "O59": [5.05, 7.84, 3.72], "O63": [4.52, 2.43, 4.11], "O66": [5.26, 9.51, 1.51], "O68": [6.83, 5.63, -0.15], "O69": [5.05, 6.48, 1.51], "O79": [6.43, 10.57, 4.18], "O81": [7.5, 7.46, 1.74], "O85": [8.17, 8.74, 4.48], "O88": [4.94, 0.41, 5.98], "Si91": [6.6, 6.13, 1.35], "Si97": [4.74, 0.17, 7.56]}}, {"charge": "−3", "unpaired_electrons": 0, "carriers": "on or beside the defect", "lowest_of_the_charges_tried_at_fermi_levels": "above 2.54 eV", "formation_energy_in_r2scan_ev": 16.44, "correction_included_in_hse06_ev": 1.64, "bonds_of_the_added_Ag": "O at 2.21, O at 2.23, O at 2.42, O at 2.45, O at 2.46 Å", "unpaired_electrons_tried_in_either_method": [0, 2], "starts": {"HSE06": 1, "r²SCAN": 15}, "largest_force_ev_per_angstrom": 0.025, "relaxed_positions_of_atoms_that_moved_over_0.15_angstrom": {"Hf2": [6.67, 8.89, 3.17], "Hf3": [4.99, 0.53, 4.01], "Hf6": [3.92, 8.11, 1.89], "Hf12": [8.23, 10.79, 5.24], "Hf13": [5.76, 2.23, 0.76], "Hf15": [9.08, 7.41, 5.85], "O21": [1.18, 6.81, 9.49], "O25": [3.33, 11.35, 3.83], "O28": [9.95, 1.2, 1.33], "O30": [0.34, 10.98, 6.65], "O31": [4.76, 10.36, 8.04], "O33": [5.98, 0.8, 2.14], "O35": [2.44, 9.16, 2.7], "O40": [2.57, 4.0, 2.83], "O41": [7.46, 4.41, 8.86], "O42": [6.03, 8.2, 6.32], "O46": [6.89, 10.18, 9.76], "O50": [2.94, 7.61, 0.23], "O52": [6.06, 0.78, 8.21], "O56": [2.49, 9.32, 5.33], "O59": [5.03, 7.83, 3.71], "O63": [4.3, 2.36, 4.07], "O68": [6.84, 5.61, -0.12], "O69": [5.03, 6.46, 1.49], "O71": [1.73, 6.98, 4.6], "O73": [4.62, 4.99, 4.25], "O74": [0.62, 10.56, 4.1], "O76": [9.12, 3.23, 2.96], "O79": [6.4, 10.61, 4.16], "O81": [7.47, 7.47, 1.75], "O87": [4.92, 3.54, 1.91], "O88": [4.82, 0.36, 5.97], "O89": [3.63, 7.07, 6.36], "Si91": [6.59, 6.13, 1.36], "Si97": [4.72, 0.15, 7.57], "Si99": [2.21, 10.17, 3.93], "Si107": [2.31, 7.79, 5.87], "Ag108": [4.64, 9.79, 5.67]}}]}